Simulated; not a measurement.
{"formula": "LiCe2N3", "space_group": "Immm", "property": "Bader charges", "method": {"name": "r²SCAN, with Bader's analysis of the density", "program": "our DFT code", "known_error": "In our tests on over 100 crystals, our DFT code's and VASP's mean charges of an element differed by 0.01 e in the median, and by about 0.3 e at most, in perchlorates, where our DFT code's match a calculation with all the electrons."}, "notes": ["Sites are numbered by element in the order of the structure's list, and are given only where an element's atoms differ by 0.05 e or more.", "A Bader charge is not an oxidation state: in a salt it's usually smaller, and in an alloy it also counts how the atoms share the space.", "Our own script averages the atoms' charges, and gives any maximum of the density on a bond between two like atoms of a non-metal or metalloid to those atoms.", "The remaining notes are on the crystal's structure and ground state.", "The gap in r²SCAN is typically 20 to 30% too narrow, by our tests."], "values": {"mean_charges_e": {"Li": 0.89, "Ce": 2.01, "N": -1.63}, "charges_of_unlike_sites_e": {"N1": -1.79, "N2": -1.56}, "mean_basin_volumes_Å3": {"Li": 4.0, "Ce": 17.0, "N": 17.4}}, "structure": {"cell": {"a": 3.628, "b": 4.461, "c": 11.166}, "sites": [["Li", "2a", 0, 0, 0], ["Ce", "4i", 0, 0, 0.3446], ["N", "2d", 0.5, 0, 0.5], ["N", "4j", 0.5, 0, 0.2068]], "relaxed_in": "r²SCAN", "starting_structure": "a calculated one, made by putting other elements into a structure from the Materials Project or the Crystallography Open Database and relaxing it with the learned potential PET-OMat"}, "ground_state": {"method": "r²SCAN", "program": "our DFT code", "energy_above_hull_meV_per_atom": 13, "magnetic_order": "none"}, "run_times": {"this_property": ["Our DFT code, r²SCAN single point with Bader charges (6 atoms, 400 k-points): 25 s on 4 vCPUs (Intel Xeon)."]}}